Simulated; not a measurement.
{"formula": "NaCaVO4", "space_group": "Cmcm", "property": "dielectric response", "method": {"name": "r²SCAN perturbation theory, at 0 K", "program": "dft", "known_error": "In our tests against measurements, in r²SCAN, electronic permittivities under 5, in transition metals' compounds, were typically 10% off (4 crystals), and static ones under 20 were 4% off (85, mostly measured at room temperature)."}, "notes": ["The indices and the reflectance, at normal incidence, hold well below the gap and above the vibrations, and the polarisability is by Clausius and Mossotti's relation. A single permittivity is a mean over directions, and the single index and the reflectance follow from the mean electronic permittivity. The principal indices are listed lowest first, and the birefringence is their spread.", "Tensors have x along a and y in the plane of a and b, and a Born tensor is that of the atom at its site's listed position, with a row for each direction of the field. An element's sites are numbered in the structure's order.", "The listed frequencies are harmonic, at Γ and transverse, with each degenerate set given once. Stability away from Γ wasn't calculated.", "The remaining notes are on the crystal's structure and ground state.", "In a chromate or an alkali metal's vanadate, the gap in r²SCAN can be too wide, as four were by 15 to 23% in our tests."], "caution": "The crystal's structure or ground state is in some doubt; see the notes after the results.", "structure": {"cell": {"a": 5.876, "b": 9.262, "c": 7.119}, "sites": [["Na", "4c", 0, 0.3204, 0.25], ["Ca", "4a", 0, 0, 0], ["V", "4c", 0, 0.6472, 0.25], ["O", "8f", 0, 0.2469, 0.5576], ["O", "8g", 0.2396, 0.5367, 0.25]], "relaxed_in": "r²SCAN", "starting_structure": "a calculated one from the Materials Project"}, "values": {"static_permittivity": 12.9, "electronic_permittivity": 3.15, "ionic_permittivity": 9.73, "refractive_index": 1.77, "principal_refractive_indices": [1.757, 1.783, 1.784], "birefringence": 0.027, "reflectance_below_the_gap": 0.078, "electronic_polarisability_Å3_per_formula_unit": 9.65, "static_permittivity_tensor": [[23.8, 0, 0], [0, 8.07, 0], [0, 0, 6.75]], "electronic_permittivity_tensor": [[3.18, 0, 0], [0, 3.18, 0], [0, 0, 3.09]], "born_charges_e": [{"site": "Na", "mean": 1.11, "tensor": [[1.04, 0, 0], [0, 1.1, 0], [0, 0, 1.19]]}, {"site": "Ca", "mean": 2.73, "tensor": [[2.85, 0, 0], [0, 2.84, 0.65], [0, -0.48, 2.5]]}, {"site": "V", "mean": 3.3, "tensor": [[3.29, 0, 0], [0, 3.36, 0], [0, 0, 3.25]]}, {"site": "O1", "mean": -1.68, "tensor": [[-0.86, 0, 0], [0, -1.93, -0.97], [0, -1.19, -2.25]]}, {"site": "O2", "mean": -1.89, "tensor": [[-2.73, 1.09, 0], [1.1, -1.72, 0], [0, 0, -1.22]]}], "infrared_active_frequencies_cm-1": [60, 129, 133, 198, 211, 245, 252, 264, 294, 295, 347, 378, 396, 413, 754, 787, 843, 900], "permittivity_that_each_adds": [5.51, 0.09, 0.02, 0.59, 0.1, 0.99, 0.59, 0.66, 0.02, 0.11, 0.0, 0.0, 0.08, 0.1, 0.35, 0.19, 0.25, 0.08], "other_optical_frequencies_cm-1": [77, 87, 124, 149, 161, 175, 188, 198, 220, 244, 304, 357, 362, 365, 383, 414, 415, 751, 799, 891, 911], "highest_polar_longitudinal_frequency_cm-1": 960}, "measured": ["Measured: static permittivity 9.9 (polycrystal, 94.6% dense, Hakki-Coleman resonator)."], "ground_state": {"method": "r²SCAN", "program": "dft", "energy_above_hull_meV_per_atom": 13, "magnetic_order": "none"}, "notes_on_the_results": {"notes": ["Of the 9.73 that the ions add to the mean permittivity, 5.51 comes from the vibration at 60 cm⁻¹ (kinetic energy 52% O and 43% Na) and 0.99 from that at 245 cm⁻¹ (63% Ca and 32% O). The polar vibrations' mean frequency, weighted by what each adds and taken over inverse squares, is 78 cm⁻¹.", "The lowest optical vibration's kinetic energy is 52% O and 43% Na, and the highest one's 67% O and 32% V.", "The structure's symmetry forbids piezoelectricity.", "The remaining notes are on the crystal's structure and ground state.", "The crystal lies 13 meV per atom above another structure of this formula, one built by analogy with a form of NaCaAsO₄, in space group Pnma."]}, "run_times": {"this_property": ["r²SCAN DFPT Γ-point phonons, permittivity and Born charges with their ground state (14 atoms, 48 k-points, further k-points of its own for the field's response): 24 s on 16 vCPUs (Intel Xeon)."]}}